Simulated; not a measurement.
{"formula": "ZrPdGa", "space_group": "Pnma", "property": "relaxed structure and formation energy", "method": {"name": "r²SCAN", "program": "dft", "known_error": "On alloys and other crystals with few anions or none in our tests, it missed measured formation enthalpies by 0.05 eV per atom and volumes by 1.5% on average. Its competing phases and elements may have used one too. Put on one zero, their energies agreed within 0.13 meV per atom in nine of ten, but about one magnetic run in fifty ended in another state."}, "notes": ["A learned potential took the relaxation's first steps, and DFT finished it. No distortion of lower symmetry was looked for, except any that an order of spins or orbitals brings, so the crystal may be unstable against one.", "The hull is built from a list of measured and predicted phases of these elements, in the same method. Most of those were relaxed by a learned potential and then loosely by DFT, which in a few left the potential's cell as it was.", "In our tests the cohesive energies of 22 transition metals missed by 0.4 eV per atom on average, and a compound carries its elements' errors in proportion.", "The states at the Fermi level are averaged over about 0.1 eV.", "A label such as Zr1 counts that element's sites, in the structure's order."], "structure": {"cell": {"a": 7.128, "b": 3.61, "c": 16.394}, "sites": [["Zr", "4c", 0.0485, 0.25, 0.2146], ["Zr", "4c", 0.146, 0.25, 0.4386], ["Pd", "4c", 0.245, 0.25, 0.0613], ["Pd", "4c", 0.2507, 0.25, 0.8102], ["Ga", "4c", 0.0168, 0.25, 0.9341], ["Ga", "4c", 0.117, 0.25, 0.658]], "relaxed_in": "r²SCAN", "before_relaxation": {"source": "a calculated one from the Materials Cloud three-dimensional crystals database, as copied in the data set Massive Atomic Diversity", "space_group": "Pnma", "cell": {"a": 6.95, "b": 3.711, "c": 15.998}, "sites": [["Zr", "4c", 0.047, 0.25, 0.217], ["Zr", "4c", 0.1489, 0.25, 0.4383], ["Pd", "4c", 0.2439, 0.25, 0.062], ["Pd", "4c", 0.2514, 0.25, 0.8108], ["Ga", "4c", 0.013, 0.25, 0.9337], ["Ga", "4c", 0.119, 0.25, 0.6562]]}}, "values": {"formation_energy_eV_per_atom": -0.723, "energy_above_hull_meV_per_atom": 91, "cohesive_energy_eV_per_atom": 4.93, "band_gap_eV": 0.0, "states_at_fermi_level_per_eV_per_atom": 0.4, "unenhanced_sommerfeld_coefficient_mJ_per_K2_per_mol_of_atoms": 0.94, "density_g_per_cm3": 8.42, "volume_Å3_per_atom": 17.58, "magnetic_order": "none", "dimensions_of_bonding": 3, "is_polar": false, "nearest_neighbours_Å": {"Pd–Ga": 2.6, "Zr–Pd": 2.79}, "neighbours": {"Zr1": "5 Pd (2 at 2.79, 2 at 2.82 and 1 at 2.88 Å), 6 Ga (2 at 3.00, 2 at 3.07 and 2 at 3.13 Å) and 2 Zr at 3.61 Å", "Zr2": "5 Pd (2 at 2.81, 1 at 2.86 and 2 at 2.87 Å), 5 Ga (2 at 3.01, 2 at 3.05 and 1 at 3.37 Å) and 4 Zr (2 at 3.41 and 2 at 3.61 Å) [1 more Ga at 3.60 Å]", "Pd1": "5 Ga (4 at 2.60 and 1 at 2.64 Å) and 4 Zr (2 at 2.81, 1 at 2.86 and 1 at 2.88 Å)", "Pd2": "3 Ga (1 at 2.63, 1 at 2.66 and 1 at 2.67 Å) and 6 Zr (2 at 2.79, 2 at 2.82 and 2 at 2.87 Å)", "Ga1": "4 Pd (2 at 2.60, 1 at 2.63 and 1 at 2.64 Å), 2 Ga at 2.83 Å and 4 Zr (2 at 3.01 and 2 at 3.07 Å)", "Ga2": "4 Pd (2 at 2.60, 1 at 2.66 and 1 at 2.67 Å) and 6 Zr (2 at 3.00, 2 at 3.05 and 2 at 3.13 Å)"}, "shortest_distances_of_other_pairs_Å": {"Pd–Pd": 3.61}, "lowest_mixture_of_other_formulas": [{"formula": "Zr2PdGa2", "space_group": "P4/mbm", "share_of_atoms": 0.556, "formation_energy_eV_per_atom": -0.766, "structure_is_from": "Alexandria"}, {"formula": "Pd2ZrGa", "space_group": "P6_3/mmc", "share_of_atoms": 0.444, "formation_energy_eV_per_atom": -0.784, "structure_is_from": "Alexandria"}], "energy_above_that_mixture_meV_per_atom": 51}, "notes_on_the_results": {"notes": ["The formation energy is relative to ω-Zr (lower in r²SCAN than its usual form), fcc Pd (ferromagnetic in r²SCAN, unlike the real metal; the moments lower it by about 10 meV per atom) and α-Ga.", "The crystal lies 91 meV per atom above another structure of this formula, one built by analogy with a form of HfPdGe, in space group P2_1/m. That structure has a formation energy of −0.814 eV per atom and 17.2 Å³ per atom, and is listed with 18 atoms in its primitive cell. On its own mesh of k-points, that structure's gap is zero in r²SCAN.", "No lower state came from starting with parallel spins."]}, "run_times": {"relaxation_and_ground_state": ["The learned potential PET-MAD, first guess at the structure, which DFT may not use (24 atoms): 16 s on 4 vCPUs (AMD EPYC).", "r²SCAN single point (24 atoms, 24 k-points, spin-polarised): 50 s on 4 vCPUs (AMD EPYC).", "r²SCAN single point, 4 runs (24 atoms): from 19 s (200 k-points) to 25 s (100 k-points, spin-polarised, light settings) on 16 vCPUs, summing to 86 s.", "r²SCAN relaxation (24 atoms, 100 k-points, 9 steps): 40 s on 16 vCPUs (AMD EPYC).", "r²SCAN single point with band energies (24 atoms, 108 k-points, bands at 134 k-points): 38 s on 16 vCPUs (AMD EPYC).", "Together these used 48 vCPU-minutes."]}}